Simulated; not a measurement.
{"formula": "CaAgInF6", "space_group": "P4_2nm", "property": "lattice thermal conductivity", "of": {"temperature_K": 300}, "method": {"name": "the phonons' Boltzmann equation with three-phonon, four-phonon and isotope scattering, and wave-like tunnelling between branches, on forces from r²SCAN", "program": "The DFT code, phono3py 4.13 and FourPhonon 1.3, with our own scripts for the force constants", "known_error": "In our tests near 300 K, some in PBEsol, crystals that were too anharmonic for this method or had imaginary modes came out at 0.3 to 4 times the measured value."}, "notes": ["The crystal is taken as perfectly ordered, and any mixing of its elements on one kind of site, as in a solid solution, would usually lower the conductivity, and greatly if their masses differ widely.", "An element's sites are numbered in the order in which the structure lists them.", "Wavevectors q are in the reciprocal axes of the conventional cell.", "The remaining notes are on the crystal's structure and ground state.", "r²SCAN puts Cu's and Ag's filled d levels too high, so such a compound's gap is typically 1 to 2 eV too narrow, and can close."], "caution": "Some of these results are doubtful; see the notes after them.", "values": {"conductivity_W_per_m_K": null}, "structure": {"cell": {"a": 5.205, "c": 10.516}, "sites": [["Ag", "2a", 0, 0, 0], ["Ca", "2a", 0, 0, 0.3303], ["In", "2a", 0, 0, 0.6659], ["F", "4c", 0.1777, 0.1777, 0.51], ["F", "4c", 0.1974, 0.1974, 0.8078], ["F", "4c", 0.2182, 0.2182, 0.179]], "relaxed_in": "r²SCAN", "starting_structure": "a calculated one from the Alexandria database"}, "ground_state": {"method": "r²SCAN", "program": "dft", "energy_above_hull_meV_per_atom": 37, "magnetic_order": "none"}, "notes_on_the_results": {"notes": ["The conductivity isn't settled, since at 300 K the calculated widths of its phonons are on average 11.9% of their frequencies, and we trust this perturbation theory only up to 8%. Without four-phonon scattering, whose calculated rates are unsure once they are so high, the mean width would be 6.7%. The fitted force constants give no imaginary phonon.", "The solution itself came to 0.85 W/(m K), as a mean over directions. That and the figures below may be far off, and count as no values. In our tests, crystals that were too anharmonic mostly came out at 0.4 to 0.9 times their measured conductivities, but CuI at 4 times. The force constants were fitted to the forces in 78 randomly displaced supercells, with Born charges found by perturbation theory with r²SCAN.", "By direction, the solution came to 0.90 W/(m K) in the plane of a and b, and 0.75 along c.", "The heat capacity is 2.31 MJ/(m³ K). In displacements as large as classical thermal motion's, the cubic forces are 24% of the harmonic ones. The strongest bonds set that figure, which says little of a loosely held atom. Over all the modes, most of which carry little heat, the phonons' widths are on average 11.9% of their frequencies, and would be 6.7% without four-phonon scattering. Four-phonon collisions make 38% of the scattering of those that carry the heat.", "Half of the heat is carried by phonons below 59 cm⁻¹, and nine tenths below 306, in a spectrum that reaches 525. Half is carried by free paths of over 0.97 nm, in modes that hold 5.7% of the heat capacity. Half is carried by phonons that are faster than 1.4 km/s, and half by those that live longer than 0.62 ps. These medians follow whichever modes still carry the heat, so more scattering can raise them.", "By frequency, in steps of 50 cm⁻¹ from zero, the shares of the heat are 44, 23, 7, 6, 6, 3, 2 and 4%, with 5% above 400. By branch, counted from the lowest at each wavevector, the first 6 carry 15, 10, 11, 7, 4 and 4%, and the other 48 together 49%.", "These are the 8 modes with the largest shares of the heat on this mesh of 405 wavevectors, each with its number of equivalent wavevectors, its frequency, speed and lifetime, and their joint share: branch 1 at q = (1/9, 0, 0), ×4, 11 cm⁻¹, 1.5 km/s, 19 ps, 3.7%; branch 4 at q = (1/9, 0, 0), ×4, 29 cm⁻¹, 3.8 km/s, 1.2 ps, 1.6%; branch 4 at q = (0, 0, 1/5), ×2, 33 cm⁻¹, 5.1 km/s, 1.5 ps, 1.4%; branch 3 at q = (2/9, 1/9, 1/5), ×16, 38 cm⁻¹, 2.5 km/s, 1.1 ps, 1.4%; branch 3 at q = (1/9, 0, 1/5), ×8, 24 cm⁻¹, 2.7 km/s, 1.5 ps, 1.4%; branch 1 at q = (0, 0, 1/5), ×2, 9 cm⁻¹, 1.3 km/s, 23 ps, 1.3%; branch 2 at q = (0, 0, 1/5), ×2, 9 cm⁻¹, 1.3 km/s, 23 ps, 1.3%; branch 3 at q = (1/3, 2/9, 0), ×8, 37 cm⁻¹, 3.3 km/s, 1.2 ps, 1.2%. The modes nearest Γ also stand for the longer waves that the mesh misses, so their shares, and those of the lowest frequencies, depend on the mesh. The four-phonon rates are sampled at random, so the lifetime and share of a mode that is scattered mostly that way can be far off.", "It would be 48% higher without four-phonon scattering, the same with one isotope of each element, and 1% lower by relaxation times, which treat every collision as resisting the flow. Tunnelling between modes gives 60% of it, or 0.51 W/(m K), which is left out of the shares of the heat above. Our own correction for the longest sound waves, which phono3py's mesh samples poorly, gives 3% of the conductivity. In grains of 100 nm, whose walls scatter every phonon, it is 0.84 W/(m K), or 99% as much. That includes 0.51 W/(m K) of tunnelling, which was calculated again with the walls' scattering added to the modes' widths. Of the heat in those grains, tunnelling aside, half is carried below 60 cm⁻¹ and nine tenths below 310, and the lowest three branches carry 34%. With tunnelling, the conductivity within such a grain is 0.89 W/(m K) along a, 0.89 along b and 0.74 along c. Tunnelling isn't calculated again for the mean values without four-phonon scattering and with one isotope of each element, but is held at 0.51 W/(m K).", "By the fitted force constants, the lowest optical mode at Γ is 10 cm⁻¹, moving the atoms mostly perpendicular to c, with 100% of its kinetic energy on F (41% on F3 and 34% on F2); and the lowest mode of the waves that double the cell, at Z, is 16 cm⁻¹, moving the atoms mostly perpendicular to c, with 43% of its kinetic energy on Ag, 26% on F (12% on F2) and 23% on In. Under 40 cm⁻¹ the fit can be off by tens of cm⁻¹, and can hide a weak instability. A mode can be low because its atoms are heavy, so these shares needn't show which atom is held most loosely.", "At 300 K its phonons are strongly damped. Heat then also shifts their frequencies, which is left out, and can change the value by a third or more.", "In its harmonic spectrum, by frozen waves, a mode at Γ or on the zone's boundary is too soft, beside the calculation's noise, to be sure of its frequency or that it's real."]}, "run_times": {"this_property": ["Drawing of randomly displaced supercells: 2 s on 4 vCPUs (AMD EPYC).", "r²SCAN single point, 68 runs: from 7 s (90 atoms, 2 k-points) to 31 s (90 atoms, 4 k-points) on 16 vCPUs, summing to 15 min.", "r²SCAN single point, 14 runs: from 19 s (54 atoms, 4 k-points) to 28 s (72 atoms, 3 k-points) on 4 vCPUs (AMD EPYC), summing to 5.4 min.", "r²SCAN DFPT permittivity and Born charges with their ground state (18 atoms, 75 k-points, further k-points of its own for the field's response): 26 s on 16 vCPUs (AMD EPYC).", "phono3py and FourPhonon, phonon Boltzmann transport with three-phonon scattering and randomly sampled four-phonon processes, after a fit of force constants to given forces (18 atoms, 405 three-phonon q-points): 3.2 min on 16 vCPUs (AMD EPYC).", "Together these used 5.4 vCPU-hours."]}}